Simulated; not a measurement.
{"formula": "Ag2SnTe2Se", "space_group": "Cmc2_1", "property": "point defect", "of": {"defect": "Ag on Sn's site"}, "method": {"name": "r²SCAN+rVV10 supercell at one k-point, searched from several starting structures in PBEsol, corrected for its size, and set against HSE06's band edges", "program": "VASP 6.6.1, with our DFT code for the band edges and the permittivity, and pydefect 0.10.1 for the correction"}, "notes": ["The remaining notes are on the crystal's structure and ground state.", "The ground state's two gaps alone don't show whether spin–orbit coupling has inverted the bands.", "r²SCAN+rVV10 puts Cu's and Ag's filled d levels too high, so such a compound's gap is typically 0.6 to 1.1 eV too narrow, and can close."], "caution": "Some of these results are doubtful; see the notes after them.", "structure": {"cell": {"a": 13.449, "b": 7.629, "c": 7.246}, "sites": [["Ag", "8b", 0.1559, 0.1683, 0], ["Sn", "4a", 0, 0.3402, 0.494], ["Te", "8b", 0.1681, 0.1746, 0.379], ["Se", "4a", 0, 0.3385, 0.8631]], "relaxed_in": "r²SCAN+rVV10", "starting_structure": "a calculated one from the Alexandria database"}, "values": {"host_band_gap_eV": 0.54, "stable_charges": [0, -1, -2], "further_charges_may_be_stable": true, "transition_levels": [{"charges": "0/-1", "above_valence_band_eV": null, "below_conduction_band_eV": null}, {"charges": "-1/-2", "above_valence_band_eV": 0.43, "below_conduction_band_eV": 0.1}], "formation_energy_with_fermi_level_at_valence_band_top_eV": {"0": 1.34, "-1": 1.52, "-2": 1.95, "-3": 3.24}, "formation_energy_with_fermi_level_in_mid_gap_eV": 1.25, "growth_for_these_energies": {"favours_the_defect": "most", "chemical_potentials_from_elements_at_0_K_eV": {"Ag": -0.12, "Sn": -0.71}, "in_equilibrium_with": ["the phases into which the crystal would decompose, in its place", "elemental Te", "solid Ag₂Te from the Materials Project", "solid AgSnTe₂ (structure by analogy)"]}, "unpaired_electrons": {"0": 1, "-1": 2, "-2": 1}}, "ground_state": {"method": "r²SCAN+rVV10", "program": "our DFT code", "energy_above_hull_meV_per_atom": 58, "magnetic_order": "none"}, "notes_on_the_results": {"notes": ["Charges from +1 to −3 were calculated, in a supercell of 48 atoms whose images lie 10.5 Å apart. There, at one mean-value k-point, away from Γ, VASP relaxed 15 defect structures with PBEsol, and then, with r²SCAN+rVV10, the best at each charge that the defect held. A relaxation stops, often at its first step in the second functional, once it is predicted to gain under 4 meV more in the first or 8 meV in the second, and that gain is counted. One that runs out of steps may have up to 50 meV left. The size correction (after Kumagai and Oba) uses a static permittivity of 12.0 to 14.3 by axis, from our DFT code's perturbation theory with r²SCAN. That functional gives this crystal a direct gap of only 0.20 eV, so the permittivity is a rough one, from a coarse k-mesh that avoids the points of high symmetry.", "Aligned by the mean electrostatic potential, HSE06's valence-band top lies 0.27 eV below r²SCAN+rVV10's, and its conduction-band bottom 0.11 eV above r²SCAN+rVV10's, whose gap is 0.15 eV with the supercell's settings. These values leave out spin–orbit coupling, which narrows the ground state's gap by 0.09 eV. Unless it is said below, a deep level stays put while those edges move, so its depth changes by that edge's shift.", "At a charge of 0 and −1 the hole has a wide orbital made of the band's own states, so that hole's energy is counted from the valence-band top, and moves with it from r²SCAN to HSE06. It isn't clear whether one of its orbitals shifts with a band edge from r²SCAN to HSE06, which leaves its donor level and its acceptor level unsettled.", "At a charge of −2, with one unpaired electron and 57% of the atoms' spin on two Te and one Ag, it has 2 Se at 2.61 Å and 2 Te at 2.72 Å, where Sn had 2 Se at 2.63 to 2.67 Å and 2 Te at 2.72 Å. At a charge of −1, with two unpaired electrons and 41% of the atoms' spin on two Te and one Ag, it has 2 Se at 2.59 to 2.62 Å and 2 Te at 2.71 Å, where Sn had 2 Se at 2.63 to 2.67 Å and 2 Te at 2.72 Å. At a charge of 0, with one unpaired electron and 53% of the atoms' spin on two Te and one Ag, it has 2 Se at 2.58 to 2.63 Å and 2 Te at 2.70 Å, where Sn had 2 Se at 2.63 to 2.67 Å and 2 Te at 2.72 Å.", "These energies put the crystal 58 meV per atom above its competing phases of other formulas, so it is taken as level with them, which narrows the chemical potentials' range or fixes them.", "The following capture's numbers are only for information, and aren't settled, since a carrier has a wide orbital, which so small a cell confines. At a charge of 0 the defect can capture an electron from the conduction-band bottom, which frees 0.36 eV. The atoms then move, by 1.0 amu^½ Å in mass-weighted distance, and give 0.04 eV to phonons, so the emission peaks at 0.33 eV. Of that relaxation, 0.02 eV is the correction for the cell's size, mostly for the ions' polarisation beyond it. The motion and its forces are only those within the cell. They relax too little within the cell for the phonons' energy to be told from noise, but by a classical estimate the band is 0.10 eV wide at half its height at 300 K. As it came, that energy is 14 meV, for a Huang–Rhys factor of 2.5, which is only for information. The two states' parabolas cross 0.75 eV up, which is the classical barrier to capture without light. Any error in HSE06's gap passes into these energies.", "Where Ag has a partly filled d or f shell, its levels are less sure, since r²SCAN misplaces such a shell. That near the conduction-band bottom, and at so high a charge, (−1/−2) may not lie in the gap at all, given the error of the correction for the cell's size.", "The closed shell at a charge of −3 didn't come out stable, but may be, since in r²SCAN the size correction and the valence-band top's move to HSE06's come to over two thirds of its level's height.", "These numbers aren't settled, and are only for information. With the Fermi level at the valence-band top, the formation energy came out at 1.66 eV at a charge of +1. Counted from the valence-band top, the runs put the level (0/−1) at 0.17 eV.", "No growth is in equilibrium with so unstable a crystal. Its own atoms' chemical potentials are on average 0.06 eV higher than those that are used, and one element's may be many times that, which would shift the formation energies, but not the levels.", "At a charge of −3, where it isn't stable, the last carriers may be the band's own, which only so small a cell holds near the defect. Each charge's spin was chosen at a k-point that splits degenerate levels, and in PBEsol unless another came close there, so a higher one may be the true one. Only the nearest neighbours are listed, so longer bonds may be left out."], "on_the_method": {"known_error": "This sort of defect wasn't checked systematically, but donors' levels deeper than 0.1 eV were 0.4 eV from measured ones on average, and anion vacancies' 0.6 eV; formation energies were 0.5 eV off for Schottky and Frenkel pairs, nearly all in halides, and a like calculation of neutral oxygen vacancies was 0.8 eV off."}}, "run_times": {"this_property": ["Our DFT code, r²SCAN single point, 2 runs (12 atoms): 32 s (36 k-points) and 43 s (5×5×5 k-mesh) on 4 vCPUs (Intel Xeon).", "Our DFT code, r²SCAN single point with band energies, 2 runs (12 atoms, 72 k-points): 37 s (bands at 11 k-points) and 3.5 min (bands at 76 k-points) on 4 vCPUs.", "Our DFT code, HSE06 single point with band energies, 2 runs (12 atoms, 48 k-points): 4.6 min (bands at 2 k-points) and 5.1 min (bands at 4 k-points) on 16 vCPUs (AMD EPYC).", "Our DFT code, HSE06 single point (12 atoms, 48 k-points): 3.4 min on 16 vCPUs (AMD EPYC).", "Our DFT code, r²SCAN single point with band energies (12 atoms, 64 k-points, bands at 4 k-points): 21 s on 4 vCPUs (AMD EPYC).", "Our DFT code, r²SCAN DFPT permittivity and Born charges with their ground state (12 atoms, 3×3×3 k-mesh): 3.4 min on 16 vCPUs (AMD EPYC).", "Our DFT code, r²SCAN DFPT Γ-point phonons with their ground state (12 atoms, 3×3×3 k-mesh): 40 min on 16 vCPUs (AMD EPYC).", "pydefect, finite-size charge corrections, 18 runs: 2 to 3 s each on 4 vCPUs (AMD EPYC), summing to 37 s.", "Its runs, timed or not, include those on the perfect crystal, and any on an element, but not those behind its hull of competing phases."]}}